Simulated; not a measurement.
{"formula": "Pd6Ga2B", "space_group": "Fm-3m", "property": "orbital make-up of the electronic states", "method": {"name": "r²SCAN, with Löwdin's projections of the states", "program": "our DFT code", "known_error": "In our tests on 61 crystals, our DFT code and VASP agreed within 0.05 eV on a centre and 1 point on a share nine times in ten, but another choice of orbitals often changes a share by 10 to 60% of itself, and typically moves a centre by 0.1 eV, or by 0.3 for an early metal's d and 0.7 for a metal's p."}, "notes": ["Our DFT code projects the states on free atoms' orbitals, made orthogonal by Löwdin's method, and our own script averages over energy, so counts and shares are approximate.", "A shell's centre is the mean energy of the middle 80% of its filled states, over all its element's atoms, and its marks are the means around their 10% and 90% points. Its count includes its share of the bonds, so a formally empty shell has one too.", "Energies are from the Fermi level, and states are counted down to −12 eV, or −17 for Ga 4s, Ga 4p and B 2p. A shell may have gaps between its marks, so its centre is a mean and needn't be a level. Weight in a distant band can pull a mark far out, and the centre too.", "Densities of states are of both spins, and are converged to about 5%, except beside narrow peaks and in dips. Those at the Fermi level are averaged over about 0.1 eV, so beside a steep edge they take in its tail.", "The rest of the states lies in shells that aren't named, such as most elements' outer s, or in no orbital, as between the atoms. Most metals' empty p shells aren't projected on, so their neighbours' counts and shares take in part of that weight."], "values": {"filled_shells": {"Pd 4d": {"electrons_per_atom": 9.2, "centre_eV": -3.65, "lower_mark_eV": -6.0, "upper_mark_eV": -1.8}, "Ga 4s": {"electrons_per_atom": 1.2, "centre_eV": -6.89, "lower_mark_eV": -8.6, "upper_mark_eV": -1.5}, "Ga 4p": {"electrons_per_atom": 1.9, "centre_eV": -4.14, "lower_mark_eV": -6.6, "upper_mark_eV": -1.0}, "B 2p": {"electrons_per_atom": 2.2, "centre_eV": -5.98, "lower_mark_eV": -7.4, "upper_mark_eV": -2.4}}, "states_at_the_fermi_level_per_eV_per_atom": 0.4, "mean_states_per_eV_per_atom_in_ranges_from_the_fermi_level": {"−1.5 to 0 eV": 0.34, "−0.3 to 0 eV": 0.24, "0 to 0.3 eV": 0.49, "0 to 1.5 eV": 0.39}, "shares_at_the_fermi_level_percent": {"Pd 4d": 52, "Ga 4p": 29, "B 2p": 7, "Ga 4s": 2, "the rest": 10}, "states_at_the_fermi_level_per_eV_per_atom_of_its_element": {"Pd 4d": 0.31, "Ga 4s": 0.029, "Ga 4p": 0.53, "B 2p": 0.24}}, "structure": {"cell": {"a": 7.99}, "sites": [["Pd", "24e", 0.2553, 0, 0], ["Ga", "8c", 0.25, 0.25, 0.25], ["B", "4a", 0, 0, 0]], "relaxed_in": "r²SCAN", "starting_structure": "a calculated one from the Alexandria database"}, "ground_state": {"method": "r²SCAN", "program": "our DFT code", "energy_above_hull_meV_per_atom": 75, "magnetic_order": "none"}, "notes_on_the_results": {"notes": ["Within 1.5 eV of the Fermi level the density of states, per eV and atom and averaged over about 0.1 eV, is highest (1.13) at −1.45 eV. Within 1.5 eV of the Fermi level it is lowest (0.072) at −0.65 eV."]}, "run_times": {"this_property": ["Our DFT code, r²SCAN single point with density of states (9 atoms, 8×8×8 k-mesh, 14×14×14 k-mesh for the density of states): 27 s on 4 vCPUs (AMD EPYC)."]}}